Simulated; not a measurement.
{"property": "capture of carriers at a defect's level", "host": "crystalline InGaZnO₄, with Ga and Zn ordered in rows", "formula": "InGaZnO4", "space_group": "P2/m", "defect": "Se on a site of O", "symbol": "Se_O", "level": "(+6/+5)", "lies_on": "site 2 of O's 4 kinds (1 Ga and 3 In at a mean 2.15 Å in the crystal)", "method": "Every value is calculated by DFT, and not measured, in our plane-wave PAW DFT code. Each is under its method's name: the screened hybrid HSE06; DD-r²SCAN, which is r²SCAN with a share of 1/ε∞ = 0.247 of unscreened exact exchange; the middle-range hybrid HISS; or plain r²SCAN, whose gap is too narrow. The cell has 168 sites, on r²SCAN's lattice, with one mean-value k-point and smooth cutoffs centred on 510 eV (HSE06 and HISS) and 540 eV (DD-r²SCAN and r²SCAN). Each charge's start came from a search of many sites, shapes and spins in r²SCAN and HSE06. HSE06 relaxed those starts. To find two states that a downhill path joins, one charge's structure is then given the other charge and relaxed. Each method relaxed both states at those spins, and followed each along the line through the minima, with closed shells kept unpolarised. Lower electronic states were searched for at both minima's structures, and not at the other points. The points take a looser SCF tolerance than the default, which moved a test's energy by under 0.2 meV. Where the carrier leaves its orbital on the defect, the difference of the two curves is extended as a straight line. Levels have Kumagai and Oba's correction (Phys. Rev. B 89, 195205), and count from that method's own band edges. The ions beyond the cell are added, as a second vibration that a point charge displaces, to the relaxation energies, Huang–Rhys factors, light, barriers and cross-sections. Cross-sections follow Alkauskas, Yan and Van de Walle (Phys. Rev. B 90, 075202), on each method's anharmonic curves. All take HSE06's electron–phonon coupling with the bands within 26 meV of the edge, uncorrected for the cell's charge, and a point charge's Sommerfeld factor at HSE06's harmonic mean mass. That analysis is by our own code. There is no spin–orbit coupling, dispersion term, vibrational entropy or narrowing of the gap by vibrations.", "lab_check": {"result": "This kind missed most of the marks that were set before it was compared with measurements. Only its levels passed. The figures are HSE06's, mostly for Si, Ge and GaN, and no gate oxide or silicon nitride was checked.", "levels": "Passed in HSE06 and DD-r²SCAN, and missed in the other two. 55 of 57 were found, and missed by 0.13 eV on average (10% of the gap), and by up to 0.67. DD-r²SCAN's missed by 0.13, HISS's by 0.18 and r²SCAN's by 0.28. Differences within a host missed by 0.14 eV, which is 90% of their mean size, though those over 0.2 eV had the right sign in 93% of pairs. The only three in oxides (Ga₂O₃ and ZnO) were all about 0.4 eV too shallow (34 to 71% of their depth). HSE06's gaps of GaN and AlN are 8% too narrow, and the other hybrids' 5 to 16% too wide. Oxides' gaps may be further off.", "relaxation_energies": "Missed. 20 were too large by 0.17 eV on average (53% of the measured mean), as an offset and not a factor, and the other hybrids' were larger still. In GaN about 0.07 eV of that comes from how the measured ones are defined. Changes within a host were good to 28%, and those over 0.1 eV had the right sign in 96% of pairs. Ten phonon energies were 37% too low, largely as they leave out the ions beyond the cell.", "light": "Missed. All 16 energies were too low, by 0.45 eV on average (17%; DD-r²SCAN's missed by 12% and HISS's by 11%) and by up to 1.3 in ZnO, though changes over 0.2 eV within a host all had the right sign. Ten widths in GaN were within 11% on average, but their order was unreliable.", "cross_sections": "Missed badly. 30 of 44 got a value. The 16 that release under three times their relaxation energy were off by a median factor of 10, and by up to 10⁵. The other 14 were off by a median factor of about 6,000, and by up to 10¹⁰ or more, nearly all too low, as were all 7 at attractive centres.", "barriers": "Missed. The cross-sections' own had a value for only 11, which missed by 0.02 eV on average, or as much as their size. Of the 16 classical barriers on the curves, 8 were under 0.1 eV, and the rest were 0.12 to 2.3 eV. So a high barrier or a small cross-section here doesn't show that the real capture is slow."}, "known_error": "A random sample, of 69 levels of 25 defects, was repeated in HSE06 in a cell about twice as large, at one k-point. In gaps over 2 eV the levels moved by 0.3% of the gap on average, the relaxation energies by 1.5% of their mean and the barriers by 5% of theirs. In narrower gaps those were 1.3%, 7% and 27%, the last mostly in a few cases. Cross-sections typically moved under twofold, but at worst by over 10⁵ (in Ge). By the later, fuller set of those repeats, about one in nine distances between the minima, and one in seven Huang–Rhys factors, moved by 10% or more. Searching 26 crossings in all coordinates changed their barriers by about 20% of their mean, and lowered 5 by over 0.1 eV. In a small cell, VASP's HSE06 repeated 172 sums of the two relaxation energies to 0.3% of their mean in the wider gaps, and to 0.5% in the narrower. In one more it ended in another electronic state, and was 55% higher. A barrier that rests on an extended curve is rough. Searching 47 defects again, with three times the random moves, found a state that was over 0.1 eV lower at 5 of their 154 stable charges (3%), all in oxides.", "definitions": "Q is the mass-weighted distance along the straight line from the higher charge's minimum (x = 0) to the lower's (x = 1). A charge's relaxation energy is its energy at the other's structure above its own minimum. Its phonon energy is from the cell's curvature along Q about that minimum, and its Huang–Rhys factor counts the phonons in its relaxation. A barrier on the curves is the least classical energy at which the two states meet, with the carrier at its band's edge. Tunnelling or a crossing off the line can make a real activation energy far lower, and a repulsive centre's field adds to it. Marcus's is (released − λ)²/4λ, for the mean relaxation energy λ, where the two are within twofold. A capture is inverted if it releases more than the final charge's relaxation energy. Light's energies are vertical ones, between the level and that band's edge. They're given where they lie in the gap and both charges keep the carrier on the defect, and don't show that it glows. A width is at half height, for a Gaussian. It takes one vibration along the line for all those in the cell, and so is narrower than they would give wherever soft and stiff ones both take part. A cross-section is for direct capture by many phonons alone, into one final structure, and is the coefficient over √(3kT/m), with the density-of-states mass. It leaves out capture through excited or hydrogen-like states, other vibrations, Auger capture and light, so a real one can be far larger. The carrier is taken to be in its band, though many oxides trap holes by themselves. A host's atom between the sites, with an empty site beside it, has sometimes just swung aside by about 1 Å, with its bonds whole. A small v is a vacancy.", "notes_with_values_in_HSE06_unless_they_name_another_method": ["Some of these results are doubtful; see the notes after them."], "band_gap_eV": {"HSE06": 3.02, "DD-r²SCAN": 4.08, "HISS": 4.04, "r²SCAN": 1.79}, "level_above_valence_band_eV": {"HSE06": 1.01, "DD-r²SCAN": 1.6, "HISS": 1.59, "r²SCAN": -0.3}, "distance_between_the_minima_u½Å": {"HSE06": 8.07, "DD-r²SCAN": 8.56, "HISS": 8.74, "r²SCAN": 7.66}, "longest_move_of_an_atom_Å": {"HSE06": 0.86, "DD-r²SCAN": 0.88, "HISS": 0.9, "r²SCAN": 0.83}, "part_of_each_relaxation_energy_from_ions_beyond_the_cell_eV": 0.26, "states": [{"charge": 6, "net_spin_μB": 0, "structure_in_HSE06": "One Se lies between the sites, with 3 O at 1.69 to 1.77 Å, 3 In at 2.75 to 3.11 Å, 1 Zn at 2.87 Å and 1 Ga at 2.90 Å. A 4-fold site of O is empty, 1.57 Å from the Se. Of the host's other atoms, these have drawn together: In–Ga from 3.63 to 2.99 Å, In–O from 3.38 to 2.15 Å, In–O from 3.38 to 2.31 Å and In–O from 3.27 to 2.33 Å. Of the host's other atoms, these have drawn apart: Zn–O from 1.98 to 2.61 Å and O–In from 2.21 to 3.27 Å.", "relaxation_energy_eV": {"HSE06": 2.54, "DD-r²SCAN": 2.82, "HISS": 3.08, "r²SCAN": 1.52}, "phonon_energy_meV": {"HSE06": 44, "DD-r²SCAN": 46, "HISS": 48, "r²SCAN": 41}, "Huang_Rhys_factor": {"HSE06": 56.0, "DD-r²SCAN": 59.0, "HISS": 63.0, "r²SCAN": 34.0}}, {"charge": 5, "net_spin_μB": 1, "structure_in_HSE06": "One Se lies between the sites, with 2 O at 1.68 to 1.79 Å, 2 In at 2.69 to 3.11 Å, 1 Ga at 2.80 Å and 1 Zn at 2.81 Å. A 4-fold site of O is empty, 1.56 Å from the Se. Of the host's other atoms, these have drawn together: In–Ga from 3.63 to 2.97 Å, In–O from 3.38 to 2.14 Å, In–Zn from 3.54 to 2.95 Å and In–O from 3.38 to 2.46 Å. Of the host's other atoms, these have drawn apart: In–O from 2.17 to 2.93 Å.", "relaxation_is_a_rough_one_from_an_extended_curve_in": "HSE06, DD-r²SCAN, HISS and r²SCAN", "relaxation_energy_eV": {"HSE06": 2.29, "DD-r²SCAN": 2.5, "HISS": 2.64, "r²SCAN": 2.19}, "phonon_energy_meV": {"HSE06": 24, "DD-r²SCAN": 25, "HISS": 25, "r²SCAN": 24}, "Huang_Rhys_factor": {"HSE06": 87.0, "DD-r²SCAN": 94.0, "HISS": 97.0, "r²SCAN": 83.0}}], "electron_capture": {"reaction": "Se_O(+6) + e⁻ → Se_O(+5)", "centre": "attractive", "energy_released_eV": {"HSE06": 2.01, "DD-r²SCAN": 2.48, "HISS": 2.46, "r²SCAN": 2.09}, "barrier_rests_on_an_extended_curve_in": "HSE06, DD-r²SCAN, HISS and r²SCAN", "barrier_on_the_curves_eV": {"HSE06": 0.02, "DD-r²SCAN": 0.0, "HISS": 0.01, "r²SCAN": 0.0}, "Marcus's_barrier_eV": {"HSE06": 0.02, "DD-r²SCAN": 0.0, "HISS": 0.01, "r²SCAN": 0.01}, "no_cross_section": "No usable electron–phonon coupling was obtained."}, "hole_capture": {"reaction": "Se_O(+5) + h⁺ → Se_O(+6)", "centre": "repulsive", "energy_released_eV": {"HSE06": 1.01, "DD-r²SCAN": 1.6, "HISS": 1.59, "r²SCAN": -0.3}, "Marcus's_barrier_eV": {"HSE06": 0.21, "DD-r²SCAN": 0.11, "HISS": 0.14, "r²SCAN": 0.62}, "no_cross_section": "No usable electron–phonon coupling was obtained."}, "agreement_between_methods": {"the_level_lies": {"in the gap's lower half": "HSE06, DD-r²SCAN and HISS", "outside the gap": "r²SCAN"}, "the_lower_barrier_on_the_curves_is": {"the electron's": "HSE06, DD-r²SCAN, HISS and r²SCAN"}, "the_electron's_capture_is": {"not inverted": "HSE06, DD-r²SCAN, HISS and r²SCAN"}, "the_hole's_capture_is": {"not inverted": "HSE06, DD-r²SCAN, HISS and r²SCAN"}, "range_of_λ_among_the_hybrids_as_percent_of_its_mean": 17}, "atoms_in_HSE06": {"orbital_that_takes_the_carrier": "By Löwdin's projections at x = 0.5 and one k-point, which can make like atoms differ, it has 42% on Se1 (mostly p), 23% on O2 (mostly p), 8% on O1 (mostly p) and 7% on O3 (mostly p), and 1% on the half of the atoms that is furthest from the defect.", "bonds_and_near_distances_that_change_most_Å_from_+6_to_+5": ["O2–Se1 1.703 → 2.769", "O2–In5 3.274 → 2.241", "Zn1–O3 2.609 → 2.192", "In2–O2 2.661 → 2.254", "In4–O2 2.721 → 2.347", "In2–O7 2.335 → 2.649"], "columns": "atom | place at x = 0, in Å from the defect's middle | move to x = 1, in Å | moments at x = 0 and 1, in μB | Bader charges likewise", "nearest_atoms": ["Se1 | -0.76 0.19 0.10 | -0.03 -0.29 0.06 | 0.00 0.48 | 2.04 1.47", "O1 | -2.40 -0.13 -0.17 | -0.06 -0.03 0.14 | 0.00 0.14 | -1.19 -1.14", "O2 | -0.81 1.89 0.18 | -0.07 0.75 -0.42 | 0.00 0.06 | -1.17 -1.29", "O3 | -0.77 -0.53 1.72 | 0.03 -0.40 0.02 | 0.00 0.07 | -1.23 -1.22", "O4 | -0.83 0.69 -2.10 | -0.01 -0.09 0.10 | 0.00 0.03 | -1.26 -1.25", "In1 | 2.59 -1.24 -1.34 | -0.01 0.01 -0.02 | 0.00 0.00 | 1.96 1.95", "Ga1 | 0.96 -0.09 2.42 | -0.05 -0.03 -0.04 | 0.00 0.01 | 1.95 1.94", "O5 | 2.29 -1.12 1.83 | 0.00 0.00 0.00 | 0.00 0.00 | -1.32 -1.32", "In2 | 0.91 1.88 -1.85 | -0.12 0.06 0.27 | 0.00 0.00 | 1.94 1.95", "In3 | -0.97 -1.49 -2.07 | 0.04 -0.04 -0.04 | 0.00 0.03 | 1.93 1.91", "O6 | -0.93 -2.88 -0.34 | 0.00 -0.08 -0.04 | 0.00 0.07 | -1.29 -1.28", "In4 | -2.72 1.73 -1.75 | 0.11 0.11 0.14 | 0.00 0.01 | 1.99 1.99", "Ga2 | -0.86 2.60 2.13 | -0.02 0.06 -0.37 | 0.00 0.01 | 2.02 2.00", "Zn1 | -0.90 -3.13 1.63 | 0.00 0.02 0.00 | 0.00 0.01 | 1.36 1.37", "O7 | 0.80 1.78 -4.18 | -0.03 -0.01 -0.04 | 0.00 0.00 | -1.34 -1.34", "In5 | -0.89 4.80 -1.31 | -0.01 -0.14 0.13 | 0.00 0.01 | 1.97 1.99"]}, "curves_in_HSE06": {"columns": "x | Q in u½Å | the cell's energy in eV above its own minimum, of Se_O(+6) | of Se_O(+5). Brackets mark a point that the curve leaves out, as one charge's electrons are changing their state there or before it, and a dash one that wasn't obtained.", "points": ["-0.32 | -2.58 | 2.659 | (3.922)", "-0.25 | -2.05 | 1.451 | (2.712)", "-0.18 | -1.47 | 0.632 | (1.891)", "-0.13 | -1.03 | 0.272 | (1.529)", "0.00 | 0.00 | 0.000 | (1.249)", "0.12 | 1.01 | 0.155 | (1.339)", "0.25 | 2.02 | 0.487 | 1.130", "0.38 | 3.03 | 0.872 | 0.810", "0.50 | 4.04 | 1.249 | 0.541", "0.62 | 5.05 | 1.584 | 0.334", "0.75 | 6.05 | 1.865 | 0.173", "0.88 | 7.06 | 2.092 | 0.053", "1.00 | 8.07 | 2.284 | 0.000", "1.21 | 9.81 | (2.759) | 0.284", "1.30 | 10.48 | (3.139) | 0.638", "1.41 | 11.38 | (3.980) | 1.463", "1.51 | 12.16 | (5.200) | 2.680"]}, "host_crystal": {"primitive_cell_Å": ["6.6346 0.0248 0.0275", "-1.6479 2.8543 0.0000", "1.6985 0.9806 8.6074"], "supercell_matrix": [[-2, -3, 1], [0, 3, -1], [-1, -3, -1]], "nearest_image_Å": 13.2, "means_over_directions_in_r²SCAN": {"optical_permittivity": 4.05, "static_permittivity": 11.9, "mean_longitudinal_optical_phonon_meV": 70}, "masses_of_one_band_and_valley_in_HSE06": {"electron": {"density_of_states": 0.25, "harmonic_mean": 0.25}, "hole": {"density_of_states": 2.1, "harmonic_mean": 1.7}}}, "notes_on_the_results": {"notes_with_values_in_HSE06_unless_they_name_another_method": ["This Se_O(+6) lies 0.59 eV above the lowest that was found at that charge, and so is metastable. The level between the two charges' lowest states is at 1.60 eV from the valence band's edge.", "In Se_O(+6), Se has left its site.", "The search for starts, in HSE06 or r²SCAN, met a state well under its own lowest Se_O(+6), at this charge or another, in which the host had rearranged further or another defect had formed. That state wasn't taken as a start.", "At the other charge's structure Se_O(+6) has a lower electronic state than the one whose values are given: by 0.09 eV in HSE06 (net spin 0 μB), 0.13 eV in DD-r²SCAN (net spin 2 μB) and 0.18 eV in r²SCAN (net spin 2 μB).", "In Se_O(+5), Se has left its site.", "Se_O(+5) is never the lowest charge (a negative U), by at least 0.84 eV: +6 and +4 are equal at 0.77 eV from the valence band's edge.", "In HSE06, DD-r²SCAN, HISS and r²SCAN the charge correction of Se_O(+6) is large or fits poorly, so the level is less sure.", "In HSE06, DD-r²SCAN, HISS and r²SCAN the charge correction of Se_O(+5) is large or fits poorly, so the level is less sure.", "In HSE06, DD-r²SCAN, HISS and r²SCAN an atom moves by over 0.6 Å, so one straight vibration describes the change only roughly.", "In HISS the carrier changes its orbital on the defect between the minima. The curves keep to one orbital, so barriers beyond that change are less sure.", "In r²SCAN the level lies outside the gap, so one of the two charges would give up its carrier to a band.", "In r²SCAN the relaxation energy of Se_O(+6) is from a calculated point that the curves leave out, where the carrier has partly spread. The extended curve passes above it, at 2.26 eV, since the spreading lowers that point and the extension can overshoot."]}, "run_times": ["HSE06 relaxation and search for lower electronic states in our DFT code, 4 runs (168 atoms): 29 to 38 s each on one H200.", "HSE06 in our DFT code: both charges' relaxations, the points of both curves, and the searches for lower electronic states (168 atoms): 289 s on one H200.", "HSE06 relaxation of the perfect supercell, and band edges in the primitive cell, in our DFT code (168 atoms): 20 s on one H200.", "DD-r²SCAN in our DFT code: both charges' relaxations, the points of both curves, and the searches for lower electronic states (168 atoms): 545 s on one H200.", "DD-r²SCAN relaxation of the perfect supercell, and band edges in the primitive cell, in our DFT code (168 atoms): 27 s on one H200.", "HISS in our DFT code: both charges' relaxations, the points of both curves, and the searches for lower electronic states (168 atoms): 457 s on one H200.", "HISS relaxation of the perfect supercell, and band edges in the primitive cell, in our DFT code (168 atoms): 41 s on one H200.", "r²SCAN in our DFT code: both charges' relaxations, the points of both curves, and the searches for lower electronic states (168 atoms): 1,806 s on 32 vCPUs (Intel Xeon).", "r²SCAN relaxation of the perfect supercell, and band edges in the primitive cell, in our DFT code (168 atoms): 18 s on 32 vCPUs (AMD EPYC)."]}